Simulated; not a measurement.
{"formula": "KTl2NpCl8", "space_group": "P2/m", "property": "electric field gradients and quadrupole couplings", "method": {"name": "r²SCAN+rVV10", "program": "dft", "known_error": "In our tests on 74 crystals, none a known magnet or with a U, 83 quadrupole couplings lay typically 10% from the measured ones, but small ones can be far off, and in four salts with nearly degenerate d orbitals Fe's Mössbauer splittings were mostly 1.6 to 3 times too large."}, "notes": ["The gradients are for atoms at rest. Vzz is the tensor's principal value of largest size. A coupling is the size of eQVzz/h, for the isotope's tabulated quadrupole moment Q (Stone, IAEA, INDC(NDS)-0833, 2021). A site's number counts its element's sites in the structure's order.", "Spin–orbit coupling is left out, which can move the gradients at and beside Tl and Np. In our tests it moved some heavy elements' by next to nothing, and Bi's in Bi₂Se₃ by over half.", "We haven't compared a gradient at Tl with measurement, so the known error doesn't cover it.", "The gradients are those of the magnetic state, whose order, uneven filling of the orbitals or slight distortion can give a site a gradient or an asymmetry that the structure's symmetry forbids. Where it makes a site's atoms differ, the largest is given. An NQR line leaves out the hyperfine field of that order, which would split it.", "The remaining notes are on the crystal's structure and ground state.", "A partly filled 5f shell has several states in r²SCAN, and a calculation can end in one that is up to 0.1 eV per atom above the lowest, with another gap and another ranking of the magnetic orders.", "The ground state's moments on neptunium are the spins alone, without the orbital moments that spin–orbit coupling brings. The real moments on neptunium, and their order, may be quite different, or they may vanish.", "r²SCAN+rVV10 can give a metal moments that are too large, or that the real one lacks, and can choose the wrong order."], "caution": "Some of these results are doubtful; see the notes after them.", "structure": {"cell": {"a": 6.599, "b": 8.95, "c": 6.604, "beta": 91.59}, "sites": [["K", "1a", 0, 0, 0], ["Tl", "2l", 0.5, 0.2456, 0.5], ["Np", "1b", 0, 0.5, 0], ["Cl", "2m", 0.3829, 0, 0.2611], ["Cl", "2n", 0.3392, 0.5, 0.2103], ["Cl", "4o", 0.1273, 0.289, 0.7624]], "relaxed_in": "r²SCAN+rVV10", "starting_structure": "a calculated one from the Alexandria database"}, "values": {"sites": {"K": {"Vzz_1e21_V_per_m2": 1.56, "asymmetry": 0.97, "isotope": "39K", "quadrupole_coupling_size_MHz": 2.27, "highest_NQR_line_MHz": 1.3}, "Tl": {"Vzz_1e21_V_per_m2": 12.6, "asymmetry": 0.88}, "Np": {"Vzz_1e21_V_per_m2": null}, "Cl1": {"Vzz_1e21_V_per_m2": 14.4, "asymmetry": 0.19, "Vzz_axis": "along b", "isotope": "35Cl", "quadrupole_coupling_size_MHz": 28.5, "highest_NQR_line_MHz": 14.3}, "Cl2": {"Vzz_1e21_V_per_m2": -5.27, "asymmetry": 0.99, "isotope": "35Cl", "quadrupole_coupling_size_MHz": 10.4, "highest_NQR_line_MHz": 5.99}, "Cl3": {"Vzz_1e21_V_per_m2": 5.85, "asymmetry": 0.55, "Vzz_axis": "at 14° to its shortest bond (to Np)", "isotope": "35Cl", "quadrupole_coupling_size_MHz": 11.5, "highest_NQR_line_MHz": 6.06}}}, "ground_state": {"method": "r²SCAN+rVV10", "program": "dft", "energy_above_hull_meV_per_atom": 112, "magnetic_order": "ferromagnetic"}, "notes_on_the_results": {"notes": ["In 10²¹ V/m², Vzz comes out as +8.87 (asymmetry 0.10) at Np. That isn't given as a value, since the f shell may be partly filled, and this calculation can't be relied on for which of its orbitals are filled.", "By Löwdin's projections, Cl1's p orbital along the axis of Vzz holds 1.64 electrons, and the two across it 1.91 each on average; Cl2's p orbital along the axis of Vzz holds 1.85 electrons, and the two across it 1.74 each on average; Cl3's p orbital along the axis of Vzz holds 1.70 electrons, and the two across it 1.85 each on average. These counts move charge from anions to cations, so they compare only between sites with like neighbours, and to about 0.03 electron. In our tests such counts followed large changes of a gradient, but not always those of about 10%.", "At K and Tl, a coarser mesh of k-points may change the gradient by up to a quarter, or by 0.04 × 10²¹ V/m² where it is small.", "Where the asymmetry is near 1, Vzz's sign and axis say little.", "The remaining notes are on the crystal's structure and ground state.", "The crystal's strongest bonds, judged by their lengths, formed layers before its relaxation, and now form a three-dimensional network.", "r²SCAN puts the filled 5f levels of neptunium too high and the empty ones too low, which can close a gap, and then makes its magnetic order unreliable. Such salts are usually insulators, so the real crystal may well have a gap."]}, "run_times": {"this_property": ["r²SCAN+rVV10 single point with electric field gradients, 2 runs (12 atoms, spin-polarised): 3.2 min (240 k-points) and 3.8 min (490 k-points) on 16 vCPUs (Intel Xeon).", "r²SCAN+rVV10 single point (12 atoms, 256 k-points, spin-polarised): 2.9 min on 16 vCPUs (Intel Xeon).", "Together these used 2.6 vCPU-hours."]}}